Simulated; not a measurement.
{"formula": "BaAu2Al2", "space_group": "C2/c", "property": "optical response and colour of a metal", "method": {"name": "r²SCAN", "program": "dft", "known_error": "In our tests on 21 metals, its reflectance near 633 nm missed the measured one by 4 percentage points in the median, but by 19 to 28 in copper, TiN and AuAl₂, and in an earlier test by 38 in VN."}, "notes": ["The spectrum is that of independent particles, without local fields or spin–orbit coupling. The free electrons' damping isn't calculated, but taken as 0.1 eV. The transitions between bands are smeared by 0.1 eV, and their lifetimes, which would smooth peaks and dips, are left out.", "A reflectance is a flat surface's at normal incidence, and the colour is that of its mirror reflection in daylight. They and ε are means over polarisations. The film is free-standing and has that mean ε, and the sunlight is AM1.5G. The sphere is far smaller than the wavelength, and a value for a range is a mean over photon energy.", "r²SCAN puts the filled d bands of Au too high, so any transitions from them begin too low, in a true metal by some tenths of an eV.", "The lowest plasmon is taken as the first energy at which ε₁ rises through zero with an ε₂ under 2, or under 5 if that zero is sharp. The strongest peak of energy loss can lie far higher. Over 8 eV ε₁ often grazes zero, so the plasmon can be many eV wide, and another zero could have counted. Its energy hasn't been tested against measurement."], "caution": "The crystal's structure or ground state is in some doubt; see the notes after the results.", "structure": {"cell": {"a": 11.376, "b": 7.326, "c": 8.068, "beta": 132.38}, "sites": [["Ba", "4e", 0, 0.1089, 0.25], ["Au", "8f", 0.1928, 0.3396, 0.0972], ["Al", "8f", 0.1062, 0.4157, 0.7109]], "relaxed_in": "r²SCAN", "starting_structure": "a guess, made by putting other elements into another crystal's structure, and relaxing or resizing it with learned potentials"}, "values": {"unscreened_plasma_energy_of_free_electrons_eV": 3.19, "least_unscreened_plasma_energy_over_polarisations_eV": 2.81, "polarisation_of_plasmon_and_onset": "in the direction in which the crystal conducts best", "lowest_plasmon_eV": 8.59, "interband_onset_eV": null, "reflectance_percent": {"450 nm": 47, "550 nm": 52, "633 nm": 54, "650 nm": 55}, "permittivity_at_633_nm": {"ε1": -2.8, "ε2": 15}, "interband_ε2": {"0.5 eV": 57, "0.75 eV": 43, "1 eV": 30, "1.25 eV": 25, "1.5 eV": 20, "2 eV": 15, "3 eV": 8.9, "5 eV": 5.7}, "plasmonic_quality_−ε1/ε2_at_633_nm": 0.19, "colour_CIELAB": {"L*": 77, "a*": 0, "b*": 4, "C*": 4}, "sunlight_absorbed_by_an_opaque_piece_percent": 43, "daylight_through_a_10_nm_film_percent": 32, "width_of_hyperbolic_range_eV": 0.0, "absorption_of_a_small_sphere_in_water_um2_per_um3": {"400 to 700 nm": 23, "700 to 1350 nm": 6.3}, "mean_interband_ε2_from_800_to_2500_nm": 33}, "ground_state": {"method": "r²SCAN", "program": "dft", "energy_above_hull_meV_per_atom": 0, "magnetic_order": "none"}, "notes_on_the_results": {"notes": ["The free electrons' plasma energy is 3.19 eV (3.7 at 62° from c, 3.0 along b and 2.8 at 20° from a). The plasmon is given for light polarised in the direction in which the crystal conducts best. That polarisation's ε₁ first rises through zero at 3.79 eV, but with an ε₂ of 7.5 that is too damped to count as a plasmon. The lowest zero that is sharp, or has little loss, is the plasmon at 8.59 eV.", "For light polarised in the direction in which the crystal conducts best, the ε₂ of the transitions between bands is already over 1 at 0.3 eV, the lowest energy that is looked at, so no onset is given. A clear window, in which it stays under 1 just above the plasmon, is looked for only where the plasmon lies under 5 eV.", "At 633 nm, depending on the polarisation, the reflectance runs from 50 to 58%, a contrast of 7 points by the unrounded values.", "The absorption of a small sphere of it in water has no strong, clear peak between 0.5 and 5 eV, but rises to 88 μm² per μm³ by 5 eV. The sphere's plasmon needs ε₁ near −3.5 and a small ε₂.", "From 0.53 eV to 1.37 eV, ε₁ is negative for one polarisation and positive for another, and that is the widest of several such stretches. But to count as hyperbolic it has to be larger in size than ε₂ in both, and no such range is 0.05 eV wide. Within that stretch it comes nearest at 1.16 eV, where ε is −15 + 26i at 58° from a and 2.7 + 29i at 15° from c.", "The remaining notes are on the crystal's structure and ground state.", "Learned potentials relaxed some other structures of this formula and put them higher, and DFT didn't calculate them, so one may still be lower."]}, "run_times": {"this_property": ["r²SCAN single point with independent-particle optics (10 atoms, 240 k-points, 120-point k-mesh for the optics, 134 bands, k·p interpolation between the k-points): 35 s on 16 vCPUs (AMD EPYC)."]}}